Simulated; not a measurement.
{"formula": "NbIr3Al2", "space_group": "P4/mmm", "property": "relaxed structure and formation energy", "method": {"name": "r²SCAN", "program": "our DFT code", "known_error": "On alloys and other crystals with few anions or none in our tests, it missed measured formation enthalpies by 0.05 eV per atom and volumes by 1.5% on average. Its competing phases and elements may have used one too. Put on one zero, their energies agreed within 0.13 meV per atom in nine of ten, but about one magnetic run in fifty ended in another state."}, "notes": ["A learned potential took the relaxation's first steps, and DFT finished it. No distortion of lower symmetry was looked for, except any that an order of spins or orbitals brings, so the crystal may be unstable against one.", "The values with spin–orbit coupling rest on a further run, with no atom moved. All the others leave it out. In our tests on six compounds, our DFT code and VASP differed by 0.01 eV per atom on average in the coupling's effect on the formation energy.", "The hull is built from a list of measured and predicted phases of these elements, in the same method. Most of those were relaxed by a learned potential and then loosely by DFT, which in a few left the potential's cell as it was.", "In our tests the cohesive energies of 22 transition metals missed by 0.4 eV per atom on average, and a compound carries its elements' errors in proportion.", "The states at the Fermi level are averaged over about 0.1 eV.", "A label such as Ir1 counts that element's sites, in the structure's order.", "The formation energy is relative to bcc Nb, fcc Ir and fcc Al.", "Our list of phases has no other structure of this formula, so none was compared."], "values": {"formation_energy_eV_per_atom": -0.944, "energy_above_hull_meV_per_atom": 0, "cohesive_energy_eV_per_atom": 6.77, "band_gap_eV": 0.0, "states_at_fermi_level_per_eV_per_atom": 0.28, "unenhanced_sommerfeld_coefficient_mJ_per_K2_per_mol_of_atoms": 0.66, "density_g_per_cm3": 14.09, "volume_Å3_per_atom": 14.21, "magnetic_order": "none", "formation_energy_with_spin_orbit_eV_per_atom": -0.924, "band_gap_with_spin_orbit_eV": 0.0, "states_at_fermi_level_with_spin_orbit_per_eV_per_atom": 0.28, "dimensions_of_bonding": 3, "is_polar": false, "nearest_neighbours_Å": {"Ir–Al": 2.57, "Nb–Ir": 2.82}, "neighbours": {"Nb": "8 Ir at 2.82 Å and 4 Nb at 2.91 Å [cuboctahedron]", "Ir1": "8 Al at 2.59 Å and 6 Ir (4 at 2.91 and 2 at 3.09 Å)", "Ir2": "4 Al at 2.57 Å, 4 Nb at 2.82 Å and 5 Ir (4 at 2.91 and 1 at 3.09 Å)", "Al": "8 Ir (4 at 2.57 and 4 at 2.59 Å) and 4 Al at 2.91 Å"}, "shortest_distances_of_other_pairs_Å": {"Nb–Al": 3.45}, "lowest_mixture_of_other_formulas": [{"formula": "NbIr4Al3", "space_group": "P4/mmm", "share_of_atoms": 0.667, "formation_energy_eV_per_atom": -0.974, "structure_is_by_analogy": true}, {"formula": "Ir2NbAl", "space_group": "P4/mmm", "share_of_atoms": 0.333, "formation_energy_eV_per_atom": -0.874, "structure_is_from": "OQMD"}], "energy_above_that_mixture_meV_per_atom": -3}, "structure": {"cell": {"a": 2.915, "c": 10.039}, "sites": [["Nb", "1a", 0, 0, 0], ["Ir", "1d", 0.5, 0.5, 0.5], ["Ir", "2h", 0.5, 0.5, 0.1918], ["Al", "2g", 0, 0, 0.3441]], "relaxed_in": "r²SCAN", "before_relaxation": {"source": "a calculated one from the Alexandria database", "space_group": "P4/mmm", "cell": {"a": 2.935, "c": 10.124}, "sites": [["Nb", "1a", 0, 0, 0], ["Ir", "1d", 0.5, 0.5, 0.5], ["Ir", "2h", 0.5, 0.5, 0.1904], ["Al", "2g", 0, 0, 0.3438]]}}, "notes_on_the_results": {"notes": ["The relaxed crystal is itself among the listed phases, one from Alexandria.", "No lower state came from starting with parallel or opposed spins. The first, coarse run had moments, which died in the relaxation."]}, "run_times": {"relaxation_and_ground_state": ["The learned potential PET-MAD, first guess at the structure, which DFT may not use (6 atoms): 18 s on 4 vCPUs (AMD EPYC).", "Our DFT code, r²SCAN single point, 11 runs: from 6 s (6 atoms, 392 k-points, light settings) to 26 s (12 atoms, 196 k-points, spin-polarised, light settings) on 4 vCPUs (AMD EPYC), summing to 2.2 min.", "Our DFT code, r²SCAN relaxation, 2 runs (6 atoms, 486 k-points, spin-polarised, 6 steps): 14 to 15 s each on 16 vCPUs (AMD EPYC).", "Our DFT code, r²SCAN single point with band energies (6 atoms, 512 k-points, bands at 247 k-points): 14 s on 4 vCPUs (AMD EPYC).", "Our DFT code, r²SCAN single point with density of states (6 atoms, 200 k-points, 1,600-point k-mesh for the density of states): 9 s on 4 vCPUs (AMD EPYC).", "Our DFT code, r²SCAN+SOC single point with density of states (6 atoms, 200 k-points, 1,600-point k-mesh for the density of states): 16 s on 16 vCPUs (AMD EPYC).", "Together these used 24 vCPU-minutes."]}}